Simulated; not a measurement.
{"formula": "Li2FeF4", "space_group": "P2_1/c", "property": "relaxed structure and formation energy", "method": {"name": "r²SCAN+U (U = 2.5 eV on Fe)", "program": "dft", "known_error": "On oxides and halides with a U in our tests, it missed measured formation enthalpies by 0.03 eV per atom and volumes by 1% on average. Its competing phases and elements may have used any of our builds. Put on one zero, their energies agreed within 0.13 meV per atom in nine of ten, but about one magnetic run in fifty ended in another state."}, "notes": ["The hull is built from a list of measured and predicted phases of these elements, in the same method. Most of those were relaxed by a learned potential and then loosely by DFT, which in a few left the potential's cell as it was.", "The energies of the metals with a U, and of O₂, F₂ and Cl₂, each have a shift that is fitted to measured formation enthalpies.", "In our tests on fluorides of Cr and Co, the method favoured the metal's higher valence by about 0.2 eV per metal atom, which bears on the energy above the hull.", "A label such as F1 counts that element's sites, in the structure's order.", "The formation energy is relative to bcc Li, Fe's fitted energy and F₂'s fitted energy.", "In our tests on five chlorides and bromides, the gap in r²SCAN with a U was up to 1.5 eV too narrow. We have tested no fluoride, whose gap may be several eV too narrow.", "r²SCAN+U can choose the wrong magnetic order, or give one to a crystal that really has none."], "caution": "Some of these results are doubtful; see the notes after them.", "values": {"formation_energy_eV_per_atom": -2.873, "energy_above_hull_meV_per_atom": 32, "band_gap_eV": 3.58, "gap_is_direct": false, "least_direct_gap_eV": 3.61, "density_g_per_cm3": 3.29, "volume_Å3_per_atom": 10.52, "magnetic_order": "antiferromagnetic", "kind_of_order_is_decided_in_this_method": true, "net_moment_μB_per_formula_unit": 0.0, "dimensions_of_bonding": 3, "is_polar": false, "nearest_neighbours_Å": {"Li–F": 1.86, "Fe–F": 2.01}, "neighbours": {"Li": "4 F at 1.86 to 1.93 Å [LiF₄, with angles of 93 to 135°]", "Fe": "6 F (2 at 2.01, 2 at 2.10 and 2 at 2.14 Å) [FeF₆ octahedron, angles 82 to 98°]", "F1": "1 Li at 1.89 Å and 2 Fe at 2.01 and 2.14 Å", "F2": "3 Li (1 at 1.86, 1 at 1.87 and 1 at 1.93 Å) and 1 Fe at 2.10 Å"}, "shortest_distances_of_other_pairs_Å": {"Li–Li": 2.63, "Li–Fe": 3.05, "Fe–Fe": 3.71}, "lowest_mixture_of_other_formulas": [{"formula": "LiF", "space_group": "Fm-3m", "share_of_atoms": 0.571, "formation_energy_eV_per_atom": -3.182, "structure_is_from": "the Materials Project"}, {"formula": "FeF2", "space_group": "P4_2/mnm", "share_of_atoms": 0.429, "formation_energy_eV_per_atom": -2.537, "structure_is_from": "the Materials Project"}], "energy_above_that_mixture_meV_per_atom": 32}, "structure": {"cell": {"a": 5.829, "b": 5.205, "c": 5.296, "beta": 113.56}, "sites": [["Li", "4e", 0.3489, 0.0377, 0.6258], ["Fe", "2a", 0, 0, 0], ["F", "4e", 0.1304, 0.6558, 0.2362], ["F", "4e", 0.3489, 0.139, 0.2744]], "relaxed_in": "r²SCAN+U (U = 2.5 eV on Fe)", "before_relaxation": {"source": "a calculated one from the Materials Project", "space_group": "P2_1", "cell": {"a": 5.633, "b": 5.373, "c": 5.867, "beta": 118.45}, "sites": [["Li", "2a", 0.1276, 0, 0.1805], ["Li", "2a", 0.3472, 0.95, 0.8225], ["Fe", "2a", 0.255, 0.4692, 0.5031], ["F", "2a", 0.0106, 0.7969, 0.3789], ["F", "2a", 0.0152, 0.8315, 0.8551], ["F", "2a", 0.459, 0.1215, 0.5969], ["F", "2a", 0.4933, 0.1193, 0.1472]]}}, "notes_on_the_results": {"notes": ["DFT reaches this structure both by itself and after a learned potential has taken the relaxation's first steps. No distortion of lower symmetry was looked for, except any that an order of spins or orbitals brings, so the crystal may be unstable against one.", "The crystal's relaxation began in space group P2_1 with 14 atoms in the primitive cell, and ended within 0.03 Å of the higher symmetry of space group P2_1/c.", "Through its 4 F, Li shares an edge with 1 Li, and corners with 4 Li (Li–F–Li 114 to 131°) and 5 Fe. Through its 6 F, Fe shares corners with 10 Li and 4 Fe (Fe–F–Fe 127°).", "Another structure of this formula, one from the Materials Project in space group P4_1, lies 4 meV per atom below the crystal, which counts as a tie, and has nearly the same volume.", "Occupations of the d shells' natural orbitals, out of 1 for each spin, with U = 2.5 eV on Fe: Fe, majority 1.00 × 4, 0.99 and minority 0.99, 0.10, 0.06, 0.03 × 2.", "The electrons with a U may settle in several states, and this is the lowest that a search found in this cell.", "The band gap is indirect, from the zone-boundary point k = (0.5, 0, 0) to Γ. The least direct gap lies at Γ. Here k is in the reciprocal axes of the conventional cell."]}, "run_times": {"relaxation_and_ground_state": ["The learned potential PET-OMat, first guess at the structure, which DFT may not use (14 atoms): 13 s on 4 vCPUs (AMD EPYC).", "r²SCAN+U single point, 20 runs: from 11 s (14 atoms, 40 k-points, light settings) to 48 s (28 atoms, 24 k-points, spin-polarised, light settings) on 4 vCPUs (Intel Xeon), summing to 11 min.", "r²SCAN+U single point, 3 runs (spin-polarised): from 13 s (28 atoms, 20 k-points, light settings) to 22 s (14 atoms, 252 k-points) on 16 vCPUs (Intel Xeon), summing to 49 s.", "r²SCAN+U search for the lowest filling of the orbitals, 3 runs (14 atoms, spin-polarised, light settings): from 33 s (3×3×3 k-mesh) to 4.2 min (20 k-points) on 4 vCPUs (Intel Xeon), summing to 7.6 min.", "r²SCAN+U relaxation, 7 runs (spin-polarised): from 15 s (14 atoms, 72 k-points, 9 steps) to 64 s (28 atoms, 36 k-points, 7 steps) on 16 vCPUs, summing to 4.0 min.", "r²SCAN+U single point with band energies, 2 runs (14 atoms, 252 k-points, spin-polarised): 28 s (bands at 29 k-points) and 73 s (bands at 225 k-points) on 16 vCPUs (Intel Xeon).", "Together these used 3.0 vCPU-hours."]}}